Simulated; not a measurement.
{"material": "amorphous Sb₁₅S₈₅", "family": "selector and phase-change alloys", "design": {"base": "S", "second": "Sb", "second_percent": 15, "third": null, "third_percent": 0, "fourth": null, "fourth_percent": 0}, "nominal_atomic_percent": {"S": 85.0, "Sb": 15.0}, "method": "A learned potential (a NEP) made 4 melts of about 100 atoms at 1400 K. The DFT code then cooled them on r²SCAN+rVV10's own forces, from 1200 to 300 K at 14 K/ps under 0.3 GPa, at Γ, with large-core PAW datasets, a cutoff of 300 eV, a smearing of 0.15 eV, steps of 7 fs and a loose convergence of the electrons. It then relaxed the atoms and the volume at 0 K, with its usual datasets. The load was chosen to bring six trial glasses near their measured densities when a learned potential cooled them. So fast a quench leaves more disorder than a real glass has, and the composition may really crystallise or unmix. The DFT code calculated the cells in r²SCAN+rVV10 at Γ, without spin. A cell counts as relaxed if no force is over 0.15 eV/Å. A learned potential proposes how the ions follow a strain or a field, and directions in which it slides are pinned. That can leave one cell's modulus a fifth too high. The moduli are Voigt's averages, an upper bound. Neighbours are counted within 0.4 Å of the sum of their covalent radii but not across four-membered rings, and their means are over the atoms. The mean bond length averages each kind of bond's median. The formation energy is from the elements' crystals, in the same build and at the same cutoff but on their own k-meshes, with no correction. The electrons' responses are plain r²SCAN's. ε∞ and the Born charges are by perturbation theory, on a shifted 2×2×2 mesh. The spectrum is the DFT code's, of independent electrons on a 2×2×2 mesh, with the empty bands raised by HSE06's shift. Tauc's line is fitted where α is 100,000 to 400,000 per cm. The index is at 1550 nm, from that spectrum alone. The index leaves out the defects' absorption, below the Tauc gap or under 0.25 eV in r²SCAN. From that cut up to the foot of the range of Tauc's fit, or to 0.2 eV above the cut if that is higher, ε₂ is capped by a curve of Tauc's form, (1 − cut/E)², which is scaled to meet the spectrum there, so that ε₂ falls to zero with no step. That shape is a choice. The index's standard error holds the cut and the cap still. A nearly gapless cell's index can be a fifth from the others'.", "check_against_measurements": "None of these values has been checked against measurements.", "density_g_per_cm3": {"mean": 2.709, "standard_error": 0.011, "cells": 4}, "youngs_modulus_gpa": null, "refractive_index": {"mean": 2.272, "standard_error": 0.019, "cells": 4}, "static_dielectric_constant": {"mean": 7.296, "standard_error": 0.392, "cells": 4}, "tauc_gap_ev": {"mean": 2.158, "standard_error": 0.026, "cells": 4}, "mean_coordination": {"mean": 2.154, "standard_error": 0.007, "cells": 4}, "mean_bond_length_angstrom": {"mean": 2.237, "standard_error": 0.003, "cells": 4}, "formation_energy_ev_per_atom": {"mean": -0.022, "standard_error": 0.003, "cells": 4}, "reuss_lower_bound_on_youngs_modulus_gpa": null, "neighbours": {"S": {"S": {"number": 1.474, "median_distance_angstrom": 2.06}, "Sb": {"number": 0.529, "median_distance_angstrom": 2.483}}, "Sb": {"S": {"number": 3.017, "median_distance_angstrom": 2.483}}}, "spectrum": {"note": "Near and below the gap it includes the defect states that so fast a quench leaves. There one cell's transition can dominate, and so coarse a mesh can exaggerate it.", "photon_energy_ev": [1.2, 1.7, 2.2, 2.7, 3.2, 3.7, 4.2, 4.7, 5.2], "epsilon_2": [0.0, 0.0, 0.126, 0.872, 3.129, 4.887, 5.981, 6.454, 6.539]}, "each_cells_hse06_gap_between_levels_at_gamma_ev": [1.895, 2.1, 2.208, 2.491], "hse06_shift_of_the_spectrum_ev": 0.639, "each_cells_refractive_index": [2.25, 2.327, 2.256, 2.253], "notes_on_the_results": {"why_null": "Values of youngs_modulus_gpa and reuss_lower_bound_on_youngs_modulus_gpa that aren't known to be sound are left out.", "remarks": ["HSE06's highest filled and lowest empty levels at Γ may be a defect's.", "HSE06's shift is how much further apart it puts the six levels on each side of the gap, on average, than r²SCAN does.", "Tauc's line is fitted to the cells' mean r²SCAN spectrum of independent electrons, raised by HSE06's shift, where α is 100,000 to 400,000 cm⁻¹.", "The cells that have a spectrum have a mean density of 2.709 g/cm³.", "The index depends on the place and the shape of its cut. With a linear ramp from 0.2 eV below the cut to 0.2 eV above it, in place of the cap, it would be 2.274."]}, "run_times": ["melt and quench on a learned NEP in LAMMPS, and an anneal on PET-MAD-S 1.6, of which only 4 hot melts are used here, 6 runs (97 to 104 atoms): 1,121 to 1,976 s each on 4 vCPUs (AMD EPYC).", "r²SCAN+rVV10 dynamics in the DFT code, for one of a quench's four stages, 16 runs (97 to 104 atoms): 241 to 417 s each on one H100.", "r²SCAN+rVV10 relaxation, 4 runs (97 to 104 atoms): 73 to 265 s each on 8 vCPUs (AMD EPYC, Intel Xeon).", "r²SCAN optical spectrum and HSE06 levels in the DFT code, 4 runs (97 to 104 atoms): 73 to 302 s each on 16 vCPUs (AMD EPYC, Intel Xeon).", "r²SCAN+rVV10 elastic constants in the DFT code, with the ions' moves proposed by the learned potential PET-MAD-S 1.6, 4 runs (97 to 104 atoms): 216 to 280 s each on 16 vCPUs (AMD EPYC, Intel Xeon).", "r²SCAN response to a field in the DFT code, 4 runs (97 to 104 atoms): 14 to 16 s each on one H100.", "r²SCAN+rVV10 force constants in the DFT code, along moves proposed by the learned potential PET-MAD-S 1.6, 4 runs (97 to 104 atoms): 148 to 380 s each on 16 vCPUs (Intel Xeon)."]}